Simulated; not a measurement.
{"formula": "C30H24Cl6N4O8Zn2", "space_group": "P-1", "property": "spin–orbit splittings at the band edges", "method": {"name": "r²SCAN with spin–orbit coupling", "program": "dft", "known_error": "In our tests on 11 semiconductors with no atom heavier than tellurium, r²SCAN's split-off energies were typically 5% under the measured ones (in Carrier and Wei, arXiv:cond-mat/0403409), while its gaps are usually too narrow, and its spin splittings have had only one test against measurement (Sakano et al., arXiv:1205.3005)."}, "notes": ["The bands, and so the gap, were made self-consistent with spin–orbit coupling, with no atom moved.", "The crystal has an inversion, which with time reversal keeps every level twofold, so no band's spins are split.", "Coordinates of k are in the reciprocal axes of the conventional cell.", "The remaining notes are on the crystal's structure and ground state.", "The gap in r²SCAN+rVV10 is typically 20 to 30% too narrow, by our tests."], "values": {"r²SCAN_gap_without_the_coupling_eV": 2.13, "r²SCAN_gap_with_the_coupling_eV": 2.13, "valence_top_at": "zone-boundary point k = (0.5, 0.5, 0)", "conduction_bottom_at": "zone-boundary point k = (0.5, 0, 0)", "valence_spin_splitting_meV": 0, "valence_spin_splitting_coefficient_α_eV_Å": 0, "conduction_spin_splitting_meV": 0, "conduction_spin_splitting_coefficient_α_eV_Å": 0}, "structure": {"cell": {"a": 8.113, "b": 10.37, "c": 10.934, "alpha": 70.48, "beta": 78.1, "gamma": 72.79}, "sites": [["N", "2i", 0.1811, 0.3904, 0.0478], ["N", "2i", 0.2666, 0.7424, 0.5568], ["H", "2i", 0.0336, 0.2468, 0.0768], ["H", "2i", 0.0761, 0.9015, 0.4605], ["H", "2i", 0.1777, 0.4787, 0.1903], ["H", "2i", 0.0784, 0.3457, 0.9105], ["H", "2i", 0.2446, 0.2078, -0.0114], ["H", "2i", 0.2254, 0.089, 0.4195], ["H", "2i", 0.2259, 0.5429, 0.8704], ["H", "2i", 0.3218, 0.5424, 0.0029], ["H", "2i", 0.3522, 0.2331, 0.3938], ["H", "2i", 0.412, 0.4084, 0.9225], ["H", "2i", 0.3624, 0.9754, 0.1425], ["H", "2i", 0.4747, 0.595, 0.6422], ["Zn", "2i", 0.1183, 0.5978, 0.5945], ["C", "2i", 0.0663, 0.3231, 0.6227], ["C", "2i", 0.1298, 0.4018, 0.1677], ["C", "2i", 0.1306, 0.2915, 0.0038], ["C", "2i", 0.2165, 0.2381, 0.6978], ["C", "2i", 0.2014, 0.8778, 0.4938], ["C", "2i", 0.2402, 0.0942, 0.7621], ["C", "2i", 0.288, 0.9817, 0.4696], ["C", "2i", 0.2919, 0.4759, 0.9557], ["C", "2i", 0.3421, 0.3112, 0.6942], ["C", "2i", 0.3908, 0.0171, 0.8207], ["C", "2i", 0.4244, 0.7063, 0.5956], ["C", "2i", 0.4516, 0.9463, 0.5114], ["C", "2i", 0.4953, 0.227, 0.7519], ["C", "2i", 0.4803, 0.196, 0.4254], ["C", "2i", 0.5192, 0.0842, 0.8139], ["O", "2i", 0.0317, 0.3336, 0.2503], ["O", "2i", 0.0193, 0.5614, 0.3573], ["O", "2i", 0.0391, 0.2767, 0.5376], ["O", "2i", 0.3247, 0.4448, 0.64], ["Cl", "2i", 0.0788, 0.0104, 0.7757], ["Cl", "2i", 0.3433, 0.6906, 0.258], ["Cl", "2i", 0.4233, 0.8382, 0.9005]], "relaxed_in": "r²SCAN+rVV10", "starting_structure": "a measured one from the Crystallography Open Database"}, "ground_state": {"method": "r²SCAN+rVV10", "program": "dft", "energy_above_hull_meV_per_atom": 296, "magnetic_order": "none"}, "notes_on_the_results": {"notes": ["Without the coupling, neither edge is a threefold level that lies clear of the other bands, so no split-off energy is given.", "The remaining notes are on the crystal's structure and ground state.", "Its volume ends 7% smaller than in the measured structure from which it began. The calculation leaves out thermal and zero-point expansion."]}, "run_times": {"this_property": ["r²SCAN single point, 2 runs (74 atoms): 7 s (12 k-points) and 30 s (60 k-points) on 16 vCPUs (AMD EPYC).", "r²SCAN single point with band energies, 3 runs (74 atoms, 12 k-points): from 19 s (bands at 30 k-points) to 42 s (bands at 96 k-points) on 16 vCPUs (AMD EPYC), summing to 84 s.", "r²SCAN+SOC single point with band energies (74 atoms, 12 k-points, with a search for the band edges over many further k-points): 56 s on 16 vCPUs (AMD EPYC).", "Together these used 47 vCPU-minutes."]}}